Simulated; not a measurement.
{"formula": "CaLaIrGe2", "space_group": "C2/m", "property": "relaxed structure and formation energy", "method": {"name": "r²SCAN", "program": "dft", "known_error": "On alloys and other crystals with few anions or none in our tests, it missed measured formation enthalpies by 0.05 eV per atom and volumes by 1.5% on average. Its competing phases and elements may have used any of our builds. Put on one zero, their energies agreed within 0.13 meV per atom in nine of ten, but about one magnetic run in fifty ended in another state."}, "notes": ["A learned potential took the relaxation's first steps, and DFT finished it. No distortion of lower symmetry was looked for, except any that an order of spins or orbitals brings, so the crystal may be unstable against one.", "The values with spin–orbit coupling rest on a further run, with no atom moved. All the others leave it out.", "The hull is built from a list of measured and predicted phases of these elements, in the same method. Most of those were relaxed by a learned potential and then loosely by DFT, which in a few left the potential's cell as it was.", "In our tests the cohesive energies of 22 transition metals missed by 0.4 eV per atom on average, and a compound carries its elements' errors in proportion.", "The states at the Fermi level are averaged over about 0.1 eV.", "A label such as Ge1 counts that element's sites, in the structure's order.", "The formation energy is relative to fcc Ca, double hcp La, fcc Ir and diamond Ge.", "Our list of phases has no other structure of this formula, so none was compared."], "structure": {"cell": {"a": 11.037, "b": 4.313, "c": 11.003, "beta": 116.34}, "sites": [["Ca", "4i", 0.097, 0, 0.4002], ["La", "4i", 0.2913, 0, 0.8496], ["Ir", "4i", 0.4337, 0, 0.184], ["Ge", "4i", 0.0353, 0, 0.9077], ["Ge", "4i", 0.3879, 0, 0.3865]], "relaxed_in": "r²SCAN", "before_relaxation": {"source": "a calculated one from the Open Quantum Materials Database", "space_group": "C2/m", "cell": {"a": 11.037, "b": 4.341, "c": 11.084, "beta": 116.89}, "sites": [["Ca", "4i", 0.0967, 0, 0.3997], ["La", "4i", 0.2927, 0, 0.8489], ["Ir", "4i", 0.4328, 0, 0.1834], ["Ge", "4i", 0.0386, 0, 0.9099], ["Ge", "4i", 0.3856, 0, 0.3857]]}}, "values": {"formation_energy_eV_per_atom": -0.843, "energy_above_hull_meV_per_atom": 37, "cohesive_energy_eV_per_atom": 5.02, "band_gap_eV": 0.0, "states_at_fermi_level_per_eV_per_atom": 0.52, "unenhanced_sommerfeld_coefficient_mJ_per_K2_per_mol_of_atoms": 1.23, "density_g_per_cm3": 7.31, "volume_Å3_per_atom": 23.47, "magnetic_order": "none", "formation_energy_with_spin_orbit_eV_per_atom": -0.839, "band_gap_with_spin_orbit_eV": 0.0, "states_at_fermi_level_with_spin_orbit_per_eV_per_atom": 0.57, "dimensions_of_bonding": 3, "is_polar": false, "nearest_neighbours_Å": {"Ir–Ge": 2.47, "Ca–Ge": 3.04, "La–Ge": 3.16}, "neighbours": {"Ca": "6 Ge at 3.04 to 3.28 Å, 2 Ir at 3.12 Å and 3 Ca (1 at 3.69 and 2 at 3.78 Å)", "La": "7 Ge (1 at 3.16, 4 at 3.28 and 2 at 3.30 Å) and 4 Ir (2 at 3.18, 1 at 3.22 and 1 at 3.30 Å)", "Ir": "3 Ge (2 at 2.47 and 1 at 2.49 Å), 2 Ca at 3.12 Å and 4 La (2 at 3.18, 1 at 3.22 and 1 at 3.30 Å)", "Ge1": "2 Ir at 2.47 Å, 1 Ge at 2.48 Å, 1 Ca at 3.04 Å and 5 La (1 at 3.16, 2 at 3.28 and 2 at 3.30 Å)", "Ge2": "1 Ir at 2.49 Å, 1 Ge at 2.62 Å (Ir–Ge–Ge 112°), 5 Ca (2 at 3.11, 2 at 3.14 and 1 at 3.28 Å) and 2 La at 3.28 Å"}, "shortest_distances_of_other_pairs_Å": {"Ca–La": 3.93}, "lowest_mixture_of_other_formulas": [{"formula": "La3Ir4Ge4", "space_group": "Immm", "share_of_atoms": 0.489, "formation_energy_eV_per_atom": -0.922, "structure_is_by_analogy": true}, {"formula": "Ca3La2Ge4", "space_group": "P2_1/c", "share_of_atoms": 0.3, "formation_energy_eV_per_atom": -0.897, "structure_is_from": "Alexandria"}, {"formula": "CaGe", "space_group": "Cmcm", "share_of_atoms": 0.133, "formation_energy_eV_per_atom": -0.757, "structure_is_from": "the Materials Project"}, {"formula": "Ca3Ir2Ge2", "space_group": "Pbcm", "share_of_atoms": 0.078, "formation_energy_eV_per_atom": -0.767, "structure_is_from": "Alexandria"}], "energy_above_that_mixture_meV_per_atom": 37}, "notes_on_the_results": {"notes": ["No lower state came from starting with parallel or opposed spins."]}, "run_times": {"relaxation_and_ground_state": ["The learned potential PET-MAD, first guess at the structure, which DFT may not use (10 atoms): 11 s on 4 vCPUs (Intel Xeon).", "r²SCAN single point, 4 runs (10 atoms): from 14 s (40 k-points, spin-polarised) to 17 s (162 k-points, light settings) on 4 vCPUs (AMD EPYC), summing to 61 s.", "r²SCAN single point, 9 runs: from 8 s (10 atoms, 128 k-points, spin-polarised, light settings) to 37 s (20 atoms, 96 k-points, spin-polarised, light settings) on 16 vCPUs, summing to 2.3 min.", "r²SCAN relaxation (10 atoms, 200 k-points, 5 steps): 20 s on 16 vCPUs (AMD EPYC).", "r²SCAN single point with band energies (10 atoms, 240 k-points, bands at 283 k-points): 26 s on 16 vCPUs (AMD EPYC).", "r²SCAN single point with density of states (10 atoms, 100 k-points, 800-point k-mesh for the density of states): 16 s on 16 vCPUs (AMD EPYC).", "r²SCAN+SOC single point with density of states (10 atoms, 100 k-points, 800-point k-mesh for the density of states): 57 s on 16 vCPUs (AMD EPYC).", "Together these used 73 vCPU-minutes."]}}